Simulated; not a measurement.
{"formula": "Rb2TcI2Cl4", "space_group": "I4/mmm", "property": "orbital make-up of the electronic states", "method": {"name": "r²SCAN+rVV10, with Löwdin's projections of the states", "program": "our DFT code", "known_error": "In our tests on 61 crystals, our DFT code and VASP agreed within 0.05 eV on a centre and 1 point on a share nine times in ten, but another choice of orbitals often changes a share by 10 to 60% of itself, and typically moves a centre by 0.1 eV, or by 0.3 for an early metal's d and 0.7 for a metal's p."}, "notes": ["Our DFT code projects the states on free atoms' orbitals, made orthogonal by Löwdin's method, and our own script averages over energy, so counts and shares are approximate.", "A shell's centre is the mean energy of the middle 80% of its filled states, over all its element's atoms, and its marks are the means around their 10% and 90% points. Its count includes its share of the bonds, so a formally empty shell has one too.", "Energies are from the valence-band top, and states are counted down to −12 eV, or −17 for Rb 4p, I 5p and Cl 3p. A shell may have gaps between its marks, so its centre is a mean and needn't be a level. Weight in a distant band can pull a mark far out, and the centre too.", "The shares of the highest filled and the lowest empty state are means over any states that are degenerate with them. Those within 0.3 eV can differ, since a flatter band nearby can outweigh that state.", "The rest of the states lies in shells that aren't named, such as most elements' outer s, or in no orbital, as between the atoms. Most metals' empty p shells aren't projected on, so their neighbours' counts and shares take in part of that weight.", "These states are calculated without spin–orbit coupling, which would split I 5p and Rb 4p.", "The remaining notes are on the crystal's structure and ground state.", "Without a U, the gap in r²SCAN+rVV10 of a compound with moments on an open d shell can be several times too narrow.", "With spin–orbit coupling a gap in r²SCAN+rVV10 is usually too narrow, so it needn't be nearer the real one than the gap without.", "r²SCAN+rVV10 can choose the wrong magnetic order, or give one to a crystal that really has none."], "structure": {"cell": {"a": 7.489, "c": 10.109}, "sites": [["Rb", "4d", 0, 0.5, 0.25], ["Tc", "2a", 0, 0, 0], ["I", "4e", 0, 0, 0.2706], ["Cl", "8h", 0.2232, 0.2232, 0]], "relaxed_in": "r²SCAN+rVV10", "starting_structure": "a calculated one from the Alexandria database"}, "values": {"filled_shells": {"Rb 4p": {"electrons_per_atom": 6.0, "centre_eV": -9.63, "lower_mark_eV": -9.7, "upper_mark_eV": -9.6}, "Tc 4d": {"electrons_per_atom": 5.3, "centre_eV": -2.87, "lower_mark_eV": -4.4, "upper_mark_eV": -0.5}, "I 5p": {"electrons_per_atom": 5.4, "centre_eV": -1.1, "lower_mark_eV": -3.2, "upper_mark_eV": -0.2}, "Cl 3p": {"electrons_per_atom": 5.5, "centre_eV": -2.47, "lower_mark_eV": -4.2, "upper_mark_eV": -0.8}}, "shares_within_0.3_eV_of_the_valence_band_top_percent": {"I 5p": 67, "Cl 3p": 21, "Tc 4d": 11, "the rest": 1}, "shares_within_0.3_eV_of_the_conduction_band_bottom_percent": {"Tc 4d": 78, "Cl 3p": 13, "I 5p": 6, "the rest": 3}, "shares_of_the_highest_filled_state_percent": {"I 5p": 70, "Cl 3p": 30}, "shares_of_the_lowest_empty_state_percent": {"Tc 4d": 79, "Cl 3p": 11, "I 5p": 7, "the rest": 4}}, "ground_state": {"method": "r²SCAN+rVV10", "program": "our DFT code", "energy_above_hull_meV_per_atom": 22, "magnetic_order": "antiferromagnetic"}, "notes_on_the_results": {"notes": ["The highest energy at which Rb 4p holds most of the states is −9.54 eV, and the next band begins 4.85 eV above that."]}, "run_times": {"this_property": ["Our DFT code, r²SCAN+rVV10 single point with density of states (18 atoms, 48 k-points, 384-point k-mesh for the density of states, spin-polarised): 96 s on 16 vCPUs (Intel Xeon)."]}}